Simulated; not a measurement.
{"formula": "Pd2AgAl3", "space_group": "P4/mmm", "property": "Bader charges", "method": {"name": "r²SCAN, with Bader's analysis of the density", "program": "our DFT code", "known_error": "In our tests on over 100 crystals, our DFT code's and VASP's mean charges of an element differed by 0.01 e in the median, and by about 0.3 e at most, in perchlorates, where our DFT code's match a calculation with all the electrons."}, "notes": ["Sites are numbered by element in the order of the structure's list, and are given only where an element's atoms differ by 0.05 e or more.", "A Bader charge is not an oxidation state: in a salt it's usually smaller, and in an alloy it also counts how the atoms share the space.", "Our own script averages the atoms' charges, and gives any maximum of the density on a bond between two like atoms of a non-metal or metalloid to those atoms.", "Electrons between the atoms, as in an electride, count as an atom's unless the density has a maximum there."], "values": {"mean_charges_e": {"Pd": -1.92, "Ag": -1.09, "Al": 1.64}, "charges_of_unlike_sites_e": {"Al1": 1.77, "Al2": 1.58}, "mean_basin_volumes_Å3": {"Pd": 22.3, "Ag": 21.1, "Al": 7.7}}, "structure": {"cell": {"a": 3.082, "c": 9.356}, "sites": [["Pd", "2g", 0, 0, 0.3368], ["Ag", "1a", 0, 0, 0], ["Al", "1d", 0.5, 0.5, 0.5], ["Al", "2h", 0.5, 0.5, 0.1825]], "relaxed_in": "r²SCAN", "starting_structure": "a calculated one from the Alexandria database"}, "ground_state": {"method": "r²SCAN", "program": "our DFT code", "energy_above_hull_meV_per_atom": 62, "magnetic_order": "none"}, "run_times": {"this_property": ["Our DFT code, r²SCAN single point with Bader charges (6 atoms, 972 k-points): 20 s on 4 vCPUs (AMD EPYC)."]}}